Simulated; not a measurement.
{"formula": "YH3", "space_group": "P6_3cm", "property": "relaxed structure and formation energy", "method": {"name": "r²SCAN", "program": "dft", "known_error": "On compounds other than oxides and halides in our tests, it missed measured formation enthalpies by 0.06 eV per atom and volumes by 1.6% on average. Its competing phases and elements may have used one too. Put on one zero, their energies agreed within 0.13 meV per atom in nine of ten, but about one magnetic run in fifty ended in another state."}, "notes": ["A learned potential took the relaxation's first steps, and DFT finished it. No distortion of lower symmetry was looked for, except any that an order of spins or orbitals brings, so the crystal may be unstable against one.", "The hull is built from a list of measured and predicted phases of these elements, in the same method. Most of those were relaxed by a learned potential and then loosely by DFT, which in a few left the potential's cell as it was.", "In our tests the cohesive energies of 22 transition metals missed by 0.4 eV per atom on average, and a compound carries its elements' errors in proportion.", "The formation energy leaves out zero-point energy, which matters with so much hydrogen.", "A label such as H1 counts that element's sites, in the structure's order.", "The formation energy is relative to hcp Y (ferromagnetic in r²SCAN, unlike the real metal; the moments lower that metal by about 40 meV per Y atom) and H₂ molecules."], "caution": "Some of these results are doubtful; see the notes after them.", "values": {"formation_energy_eV_per_atom": -0.714, "energy_above_hull_meV_per_atom": 0, "cohesive_energy_eV_per_atom": 3.5, "band_gap_eV": 0.14, "gap_is_direct": true, "least_direct_gap_eV": 0.14, "density_g_per_cm3": 3.99, "volume_Å3_per_atom": 9.56, "magnetic_order": "none", "dimensions_of_bonding": 3, "is_polar": true, "nearest_neighbours_Å": {"H–H": 2.13, "Y–H": 2.13}, "neighbours": {"Y": "11 H at 2.13 to 2.57 Å and 6 Y (2 at 3.61 and 4 at 3.68 Å)", "H1": "3 Y at 2.13 Å", "H2": "3 Y at 2.14 Å", "H3": "1 H at 2.13 Å and 4 Y (3 at 2.26 and 1 at 2.57 Å)", "H4": "1 H at 2.13 Å and 4 Y (1 at 2.25, 1 at 2.26 and 2 at 2.42 Å)"}, "lowest_mixture_of_other_formulas": [{"formula": "Y2H5", "space_group": "I4_1/amd", "share_of_atoms": 0.875, "formation_energy_eV_per_atom": -0.733, "structure_is_by_analogy": true}, {"formula": "H2", "share_of_atoms": 0.125}], "energy_above_that_mixture_meV_per_atom": -73}, "measured": ["The measured optical gap is 2.66 eV, at room temperature, by optical transmission, on an epitaxial film, taken here to be of the form with space group P6_3cm (van Gogh et al., Physical Review B, 2001).", "Measured on YH3 (hexagonal, P-3c1): density 3.946 g/cm³.", "Measured on YH3 (hexagonal close-packed): density 3.946 g/cm³ (X-ray density).", "Measured on YH3 (hexagonal, P-3c1): formation enthalpy -265.7 kJ/mol (298 K).", "Measured on YH3 (P-3c1): formation enthalpy -64 kcal/mol (298.15 K).", "Measured on YH3 (P-3c1): volume 9.57 Å³/atom (diffraction)."], "structure": {"cell": {"a": 6.331, "c": 6.607}, "sites": [["Y", "6c", 0.3292, 0, 0], ["H", "2a", 0, 0, 0.0651], ["H", "4b", "1/3", "2/3", 0.4545], ["H", "6c", 0.3001, 0, 0.3403], ["H", "6c", 0.3571, 0, 0.6586]], "relaxed_in": "r²SCAN", "before_relaxation": {"source": "a calculated one from the Materials Project", "space_group": "P6_3cm", "cell": {"a": 6.332, "c": 6.602}, "sites": [["Y", "6c", 0.3293, 0, 0], ["H", "2a", 0, 0, 0.0649], ["H", "4b", "1/3", "2/3", 0.455], ["H", "6c", 0.3014, 0, 0.3403], ["H", "6c", 0.3573, 0, 0.659]]}}, "notes_on_the_results": {"notes": ["With a gap as narrow as this crystal's, r²SCAN can put the wrong valley lowest, as it does in Ge.", "Through its 11 H, Y shares faces with 6 Y, and edges with 6 Y.", "Another structure of this formula, a measured one (COD 1527835) in space group P-3c1, is level with the crystal, and has nearly the same volume.", "The relaxed crystal is itself among the listed phases, one from the Materials Project, and the Materials Project or the COD lists a sample in its space group.", "No moments survive from a start with parallel spins.", "The band gap is direct, at Γ.", "In r²SCAN, a gap as narrow as this crystal's is often half the real one, or less."]}, "run_times": {"relaxation_and_ground_state": ["The learned potential PET-MAD, first guess at the structure, which DFT may not use (24 atoms): 12 s on 4 vCPUs (AMD EPYC).", "r²SCAN single point, 4 runs (24 atoms): from 9 s (4×4×4 k-mesh, light settings) to 20 s (6×6×6 k-mesh) on 4 vCPUs (AMD EPYC), summing to 60 s.", "r²SCAN relaxation (24 atoms, 6×6×6 k-mesh, 5 steps): 10 s on 16 vCPUs (AMD EPYC).", "r²SCAN single point with band energies (24 atoms, 5×5×5 k-mesh, bands at 72 k-points): 11 s on 16 vCPUs (AMD EPYC).", "r²SCAN single point with band energies (24 atoms, 5×5×5 k-mesh, bands at 3 k-points): 13 s on 4 vCPUs (AMD EPYC).", "Together these used 11 vCPU-minutes."]}}